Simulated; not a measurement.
{"formula": "CsNdMo2O8", "space_group": "P-3m1", "property": "band gap", "method": {"name": "HSE06, without phonons or spin–orbit coupling", "program": "our DFT code"}, "notes": ["Real 4f levels can lie within the gap, and absorb light below it.", "The remaining notes are on the crystal's structure and ground state.", "Nd is calculated as trivalent, with its 4f electrons held in the core, so their moment and levels are left out. Its PAW file is pslibrary's, regenerated with an added f projector that was set by agreement with VASP."], "structure": {"cell": {"a": 6.114, "c": 8.294}, "sites": [["Cs", "1a", 0, 0, 0], ["Nd", "1b", 0, 0, 0.5], ["Mo", "2d", "1/3", "2/3", 0.2543], ["O", "2d", "1/3", "2/3", 0.0467], ["O", "6i", 0.1741, 0.8259, 0.3238]], "relaxed_in": "r²SCAN", "starting_structure": "a calculated one from the Open Quantum Materials Database"}, "values": {"band_gap_eV": 5.56, "gap_type": "indirect", "valence_top_at": "M", "conduction_bottom_at": "Γ", "least_direct_gap_eV": 5.6, "least_direct_gap_at": "Γ"}, "ground_state": {"method": "r²SCAN", "program": "our DFT code", "energy_above_hull_meV_per_atom": 45, "band_gap_eV": 4.51, "magnetic_order_without_4f_moments": "none"}, "notes_on_the_results": {"notes": ["The remaining notes are on the crystal's structure and ground state.", "The crystal lies 45 meV per atom above another structure of this formula, one from the Materials Project in space group P2/c."], "on_the_method": {"known_error": "In our tests on 35 oxides of early transition metals to which it gave over 4 eV, HSE06's gap was always wider than the measured one, mostly an edge of absorption, by 1.0 eV on average."}}, "run_times": {"this_property": ["Our DFT code, HSE06 single point with band energies (12 atoms, 18 k-points, bands at 2 k-points): 54 s on 16 vCPUs (Intel Xeon)."]}}